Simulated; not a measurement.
{"material": "amorphous SiO₂/largely crystalline HfO₂ with an oxide layer of 75% Y and 25% Mo", "family": "dipole layers between amorphous silica and largely crystalline hafnia", "design": {"dopant": "Y", "codopant": "Mo", "share": 25}, "added_cations_1e14_per_cm2": {"Mo": 1.81, "Y": 5.44}, "method": "Learned potentials made this structure. NEP89 quenched the two films, and PET-MAD relaxed them, and then, with every mass set to 25 u, melted the middle of the stack at 5000 K, held it at 3200 K for 4.5 ps, cooled it to 1400 K in 9 ps and then to 100 K, and relaxed it. r²SCAN at 500 eV (PAW, Γ point, dipole correction) then relaxed it for up to 12 steps, towards 0.12 eV/Å. Atoms tagged 0 stayed where the potentials put them, and those tagged 2 moved as one body. The undoped stacks' and crystalline oxides' values were calculated beforehand in the DFT code, with the same PAW files. A threshold shift is the vacuum step of a blank, which is the same stack with a layer of HfO₂, less this stack's.", "check_against_measurements": "This method missed its check: for six elements, differences between mean shifts were 0.32 V off, where 0.25 was allowed and predicting no change gives 0.44. That supports a large change's direction, and not its size. The other quantities are unchecked. No measured shift was compared for Mo. Measured with Y alone, in other stacks: −0.14 V for 0.1 nm of its oxide, and −0.22 V for 0.7 nm (Zheng et al., IEEE Transactions on Electron Devices, 2022).", "limits": "There is no silicon channel, gate metal or fixed charge, and the layer was put at the interface by hand. The potentials have no explicit long-range electrostatics. PET-MAD's energies favour large dipoles more than r²SCAN's do, so it probably exaggerates differences between layers. The slab's free faces can set its gap. The melt's height is fixed by an assumed volume for each oxide, which the added thickness mostly repeats.", "note": "This is one small glass. Its step scatters from glass to glass by 0.6 to 1.2 V, depending on the layer, so only the mean of many is a prediction. A state's shares are as the DFT code divides it among the atoms, and another division would give other shares.", "zero_of_the_shifts": "The blank only adds HfO₂ to HfO₂, which should shift nothing, yet its vacuum step lies 0.26 ± 0.05 V from that of the stack with no layer, for an unknown cause. So the zero of these shifts is unsure by about that much, and those from the blank were mostly more negative than the measured ones.", "threshold_shift_of_all_cells_V": {"mean": -0.419, "standard_error": 0.08, "cells": 128, "mean_from_the_stack_with_no_layer": -0.154}, "r2SCAN": {"vacuum_step_hafnia_less_silica_eV": -1.552, "slab_gap_eV": 2.495, "highest_filled_state_shares": {"Si": 0.03, "O": 0.95, "Hf": 0.01, "Y": 0.01, "Mo": 0.0}, "lowest_empty_state_shares": {"Si": 0.0, "O": 0.38, "Hf": 0.04, "Y": 0.02, "Mo": 0.57}, "threshold_shift_V": -0.301, "largest_force_left_eV_per_angstrom": 0.083, "dopants": {"Mo": {"effective_coordination_number": 4.43, "oxygen_bond_angstrom": 1.827, "share_of_its_oxygens_on_Si": 0.2, "share_of_its_oxygens_on_Hf": 0.5}, "Y": {"effective_coordination_number": 5.55, "oxygen_bond_angstrom": 2.283, "share_of_its_oxygens_on_Si": 0.4, "share_of_its_oxygens_on_Hf": 0.52}}, "Si_O_Si_bridges": 42, "oxygens_on_one_Si": 12, "O_O_bonds": 0}, "structure_from_the_learned_potentials": {"cell_angstrom": [10.5, 10.5, 29.0], "elements": "Si Si Si O O O O O Si O O O O O O O O O Si O Si O O O Si O O O O O Si O Si O O Si Si O Si Si Si O O O Si O O O Si O O Si O Si Si O O O O O O O O Si O O O Si Si O Si Si Hf O O Hf Hf O Hf O O O O O O Hf O Hf O Hf Hf O O Hf Hf O O O O Hf O O Hf O O O O Hf Hf Hf O Hf O O O O O Hf O O O O O Hf O Hf Hf O Hf O O O Hf O Hf O O O O O Hf O O O Y O O O O O Y O O Y O Y Mo O O O O O O Mo O Y Y", "tags": "10100011001001011011010010101011010110001111011001101101000110010101100012212221222112122222121212221112112111221111212111212122111122222121112111111111111111111111111", "positions_angstrom": [[5.021, 9.596, 10.339], [5.356, 6.507, 5.693], [5.43, 1.906, 9.083], [4.18, 5.397, 5.532], [1.628, 4.806, 5.461], [1.114, 8.47, 7.627], [5.172, 3.14, 10.119], [2.208, 1.814, 13.271], [8.049, 5.33, 5.905], [6.78, 2.412, 8.358], [1.213, 10.053, 14.581], [6.089, 2.103, 5.841], [2.906, 4.525, 7.757], [2.335, 9.939, 12.22], [0.042, 10.028, 5.829], [7.873, 1.327, 12.381], [1.636, 6.852, 17.858], [6.75, 5.894, 5.1], [2.841, 5.598, 8.99], [5.44, 9.1, 11.797], [1.043, 8.726, 6.035], [5.65, 8.309, 9.465], [2.514, 9.02, 5.476], [9.442, 9.755, 8.161], [0.45, 1.634, 9.404], [4.476, 9.098, 7.38], [3.453, 9.448, 10.008], [7.927, 3.803, 6.414], [8.22, 9.5, 10.952], [8.487, 1.21, 6.61], [0.263, 4.561, 10.215], [0.074, 4.367, 11.794], [0.017, 8.71, 8.785], [9.617, 5.847, 13.745], [3.513, 2.834, 5.82], [2.406, 0.245, 13.613], [8.864, 0.329, 11.54], [0.571, 7.324, 5.375], [4.574, 1.642, 6.193], [4.758, 7.742, 8.213], [5.318, 4.718, 10.667], [9.922, 10.35, 12.752], [5.573, 0.559, 9.983], [9.444, 9.016, 15.233], [0.358, 5.767, 5.814], [0.728, 3.194, 9.54], [1.794, 0.934, 9.995], [5.62, 6.753, 7.276], [9.351, 6.058, 8.34], [1.415, 5.642, 9.788], [9.324, 4.985, 9.549], [4.083, 9.208, 5.799], [3.917, 5.311, 10.116], [10.04, 4.373, 13.329], [9.804, 0.37, 7.033], [9.556, 7.449, 9.143], [4.896, 7.964, 5.074], [0.142, 5.61, 7.435], [4.504, 1.344, 7.797], [9.708, 1.157, 10.361], [5.155, 4.927, 12.285], [0.369, 1.413, 7.737], [4.37, 0.25, 5.375], [2.137, 2.954, 14.465], [9.456, 5.36, 5.078], [0.812, 9.062, 10.152], [3.315, 7.041, 8.38], [2.066, 9.977, 10.617], [10.083, 10.248, 14.334], [8.207, 6.273, 7.226], [3.06, 4.377, 6.133], [7.349, 2.369, 6.822], [4.715, 7.51, 16.699], [9.906, 5.073, 23.87], [6.409, 7.88, 23.925], [8.053, 0.122, 19.686], [1.159, 9.031, 23.494], [9.908, 10.323, 23.871], [8.156, 3.78, 23.498], [3.517, 3.805, 19.468], [1.158, 7.561, 22.103], [1.156, 5.036, 21.912], [2.906, 5.073, 23.865], [0.642, 5.069, 19.284], [9.784, 7.015, 20.251], [2.908, 1.197, 22.395], [6.047, 3.765, 18.869], [8.159, 9.03, 23.498], [6.404, 2.63, 23.926], [6.406, 1.194, 22.4], [1.157, 3.781, 23.493], [8.155, 2.309, 22.112], [6.808, 0.393, 14.579], [2.908, 6.447, 22.395], [4.73, 5.553, 19.424], [4.666, 10.286, 21.913], [6.666, 8.973, 20.179], [2.908, 7.883, 23.921], [4.663, 5.037, 21.914], [4.658, 3.78, 23.496], [2.581, 9.037, 20.112], [2.938, 6.273, 20.327], [1.278, 7.407, 19.765], [8.158, 7.56, 22.109], [3.372, 3.973, 14.52], [9.528, 1.01, 15.198], [8.156, 5.034, 21.915], [4.774, 2.133, 19.131], [7.908, 7.397, 19.492], [1.25, 0.195, 19.611], [4.66, 7.561, 22.107], [9.905, 1.194, 22.398], [0.8, 2.357, 18.989], [9.901, 0.68, 20.342], [6.389, 6.28, 20.302], [4.429, 0.032, 18.514], [8.156, 10.284, 21.916], [3.353, 0.548, 16.613], [6.407, 5.071, 23.872], [0.411, 8.989, 18.829], [7.496, 2.677, 15.892], [7.706, 6.227, 17.875], [1.156, 10.286, 21.911], [6.979, 4.496, 17.205], [9.91, 7.882, 23.921], [4.644, 9.226, 19.96], [4.661, 9.031, 23.496], [1.155, 2.31, 22.104], [1.696, 3.572, 20.174], [1.372, 4.327, 16.699], [3.239, 8.883, 16.564], [5.029, 5.544, 17.355], [6.409, 6.444, 22.399], [4.658, 2.311, 22.106], [9.906, 6.446, 22.397], [6.408, 10.321, 23.874], [2.909, 10.323, 23.864], [6.36, 1.197, 20.17], [2.905, 2.633, 23.919], [6.296, 8.561, 16.103], [4.996, 5.032, 14.188], [1.548, 0.298, 17.537], [9.908, 2.632, 23.923], [9.292, 4.211, 17.325], [10.405, 2.17, 16.956], [8.234, 9.063, 18.326], [2.024, 1.999, 15.79], [7.156, 7.662, 13.335], [3.745, 0.043, 14.519], [4.498, 2.068, 17.187], [1.0, 8.637, 16.739], [8.59, 1.126, 17.986], [8.749, 3.404, 13.598], [7.853, 10.268, 16.448], [4.493, 6.932, 14.728], [7.221, 7.6, 11.168], [0.264, 5.349, 17.464], [0.718, 3.722, 14.258], [5.955, 2.969, 13.777], [4.664, 7.599, 18.775], [6.567, 5.646, 10.293], [2.874, 1.444, 20.288], [6.73, 5.249, 15.319], [7.423, 2.158, 14.119], [10.134, 6.71, 16.438], [8.284, 6.893, 14.988], [5.58, 9.056, 13.942]]}, "structure_after_r2SCAN": {"cell_angstrom": [10.5, 10.5, 29.0], "elements": "Si Si Si O O O O O Si O O O O O O O O O Si O Si O O O Si O O O O O Si O Si O O Si Si O Si Si Si O O O Si O O O Si O O Si O Si Si O O O O O O O O Si O O O Si Si O Si Si Hf O O Hf Hf O Hf O O O O O O Hf O Hf O Hf Hf O O Hf Hf O O O O Hf O O Hf O O O O Hf Hf Hf O Hf O O O O O Hf O O O O O Hf O Hf Hf O Hf O O O Hf O Hf O O O O O Hf O O O Y O O O O O Y O O Y O Y Mo O O O O O O Mo O Y Y", "tags": "10100011001001011011010010101011010110001111011001101101000110010101100012212221222112122222121212221112112111221111212111212122111122222121112111111111111111111111111", "positions_angstrom": [[5.084, 9.57, 10.298], [5.356, 6.507, 5.693], [5.438, 1.879, 9.068], [4.18, 5.397, 5.532], [1.628, 4.806, 5.461], [1.114, 8.47, 7.627], [5.151, 3.109, 10.086], [2.28, 1.712, 13.092], [8.049, 5.33, 5.905], [6.78, 2.412, 8.358], [1.337, 9.944, 14.434], [6.089, 2.103, 5.841], [2.906, 4.525, 7.757], [2.438, 9.826, 12.11], [0.042, 10.028, 5.829], [7.896, 1.148, 12.298], [1.922, 6.673, 17.614], [6.75, 5.894, 5.1], [2.858, 5.593, 8.99], [5.492, 9.045, 11.744], [1.043, 8.726, 6.035], [5.709, 8.294, 9.42], [2.514, 9.02, 5.476], [9.442, 9.755, 8.161], [0.493, 1.625, 9.381], [4.476, 9.098, 7.38], [3.524, 9.435, 9.903], [7.927, 3.803, 6.414], [8.282, 9.416, 10.812], [8.487, 1.21, 6.61], [0.293, 4.542, 10.187], [0.12, 4.29, 11.755], [0.017, 8.71, 8.785], [9.674, 5.666, 13.756], [3.513, 2.834, 5.82], [2.516, 0.16, 13.473], [8.93, 0.221, 11.435], [0.571, 7.324, 5.375], [4.574, 1.642, 6.193], [4.758, 7.742, 8.213], [5.364, 4.687, 10.572], [10.02, 10.219, 12.597], [5.632, 0.538, 9.964], [9.596, 8.856, 15.058], [0.358, 5.767, 5.814], [0.765, 3.184, 9.503], [1.837, 0.909, 9.953], [5.62, 6.753, 7.276], [9.351, 6.058, 8.34], [1.434, 5.639, 9.788], [9.347, 4.983, 9.55], [4.083, 9.208, 5.799], [3.934, 5.299, 10.12], [10.052, 4.212, 13.268], [9.804, 0.37, 7.033], [9.559, 7.444, 9.144], [4.896, 7.964, 5.074], [0.142, 5.61, 7.435], [4.504, 1.344, 7.797], [9.747, 1.129, 10.315], [5.326, 4.863, 12.196], [0.369, 1.413, 7.737], [4.37, 0.25, 5.375], [2.191, 2.831, 14.302], [9.456, 5.36, 5.078], [0.853, 9.036, 10.125], [3.315, 7.041, 8.38], [2.135, 9.938, 10.526], [10.207, 10.102, 14.175], [8.207, 6.273, 7.226], [3.06, 4.377, 6.133], [7.349, 2.369, 6.822], [4.884, 7.295, 16.546], [10.174, 4.825, 23.63], [6.677, 7.632, 23.686], [8.316, -0.109, 19.472], [1.427, 8.783, 23.254], [10.176, 10.075, 23.631], [8.424, 3.532, 23.259], [3.763, 3.58, 19.272], [1.426, 7.313, 21.864], [1.424, 4.788, 21.672], [3.174, 4.825, 23.626], [0.93, 4.876, 19.039], [10.041, 6.769, 19.997], [3.176, 0.949, 22.156], [6.286, 3.547, 18.672], [8.428, 8.782, 23.259], [6.672, 2.382, 23.686], [6.675, 0.946, 22.161], [1.425, 3.533, 23.254], [8.423, 2.061, 21.872], [6.87, 0.229, 14.508], [3.176, 6.199, 22.156], [4.977, 5.325, 19.228], [4.934, 10.038, 21.673], [6.923, 8.734, 19.939], [3.176, 7.635, 23.681], [4.931, 4.789, 21.674], [4.926, 3.533, 23.256], [2.861, 8.823, 19.855], [3.189, 6.036, 20.1], [1.546, 7.193, 19.518], [8.426, 7.312, 21.87], [3.376, 3.901, 14.283], [9.624, 0.858, 15.021], [8.425, 4.786, 21.676], [5.017, 1.926, 18.92], [8.165, 7.166, 19.24], [1.5, -0.027, 19.382], [4.928, 7.313, 21.868], [10.173, 0.947, 22.159], [1.041, 2.146, 18.774], [10.161, 0.464, 20.116], [6.666, 6.04, 20.065], [4.742, -0.176, 18.242], [8.425, 10.036, 21.676], [3.543, 0.395, 16.408], [6.675, 4.823, 23.633], [0.66, 8.778, 18.63], [7.609, 2.511, 15.777], [7.921, 6.055, 17.586], [1.424, 10.038, 21.672], [7.186, 4.272, 16.993], [10.179, 7.634, 23.682], [4.916, 9.045, 19.72], [4.929, 8.783, 23.257], [1.423, 2.062, 21.865], [1.936, 3.368, 19.937], [1.611, 4.204, 16.442], [3.468, 8.728, 16.335], [5.197, 5.309, 17.164], [6.677, 6.196, 22.16], [4.926, 2.063, 21.867], [10.175, 6.198, 22.158], [6.676, 10.073, 23.635], [3.177, 10.075, 23.625], [6.606, 0.949, 19.95], [3.174, 2.385, 23.68], [6.489, 8.318, 15.969], [5.094, 4.853, 14.076], [1.763, 0.1, 17.326], [10.176, 2.384, 23.683], [9.518, 4.016, 17.144], [10.594, 1.997, 16.758], [8.516, 8.842, 18.112], [2.178, 1.847, 15.61], [7.288, 7.572, 13.227], [3.877, -0.039, 14.339], [4.651, 1.932, 16.997], [1.21, 8.453, 16.518], [8.813, 0.921, 17.796], [8.734, 3.258, 13.443], [8.023, 10.078, 16.283], [4.638, 6.762, 14.574], [7.293, 7.518, 11.069], [0.48, 5.175, 17.24], [0.692, 3.468, 14.181], [5.959, 2.769, 13.692], [4.907, 7.378, 18.6], [6.587, 5.614, 10.126], [3.154, 1.199, 20.045], [6.858, 5.059, 15.148], [7.456, 1.988, 14.0], [10.34, 6.573, 16.287], [8.356, 6.777, 14.945], [5.659, 8.88, 13.861]]}, "run_times": ["melt and quench of 2 cells with the learned potential PET-MAD, 64 runs (167 atoms): 3,238 to 5,527 s each on 4 vCPUs (AMD EPYC, Intel Xeon).", "r²SCAN relaxation, 128 runs (167 atoms): 131 to 953 s each on 16 vCPUs (AMD EPYC, Intel Xeon).", "HSE06 single point, 4 runs (167 atoms): 482 to 805 s each on 16 vCPUs (AMD EPYC, Intel Xeon)."]}